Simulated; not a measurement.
{"formula": "K4TlCe3Se8", "space_group": "R-3m", "property": "orbital make-up of the electronic states", "method": {"name": "r²SCAN+rVV10, with Löwdin's projections of the states", "program": "our DFT code", "known_error": "In our tests on 61 crystals, our DFT code and VASP agreed within 0.05 eV on a centre and 1 point on a share nine times in ten, but another choice of orbitals often changes a share by 10 to 60% of itself, and typically moves a centre by 0.1 eV, or by 0.3 for an early metal's d and 0.7 for a metal's p."}, "notes": ["Our DFT code projects the states on free atoms' orbitals, made orthogonal by Löwdin's method, and our own script averages over energy, so counts and shares are approximate.", "A shell's centre is the mean energy of the middle 80% of its filled states, over all its element's atoms, and its marks are the means around their 10% and 90% points. Its count includes its share of the bonds, so a formally empty shell has one too.", "Energies are from the Fermi level, and states are counted down to −12 eV, or −17 for K 3p, Tl 6s, Tl 6p, Ce 5d and Se 4p. A shell may have gaps between its marks, so its centre is a mean and needn't be a level. Weight in a distant band can pull a mark far out, and the centre too.", "Densities of states are of both spins, and are converged to about 5%, except beside narrow peaks and in dips. Those at the Fermi level are averaged over about 0.1 eV, so beside a steep edge they take in its tail.", "The empty d shell of K isn't projected on, though those of Ca, Sr and Ba are. So the other atoms' figures take in part of that weight, and can read up to about a fifth higher than they would beside one of those three.", "The rest of the states lies in shells that aren't named, such as most elements' outer s, or in no orbital, as between the atoms. Most metals' empty p shells aren't projected on, so their neighbours' counts and shares take in part of that weight.", "The d shell of Ce is wide enough to take in part of the neighbours' states, so its weight in the filled states and at the Fermi level can be too high.", "These states are calculated without spin–orbit coupling, which would split Ce 4f, Se 4p and Tl 6p.", "The remaining notes are on the crystal's structure and ground state.", "r²SCAN leaves the 4f electron of trivalent Ce at the Fermi level, which can make an insulator a metal. A partly filled 4f shell has several states in r²SCAN, and a calculation can end in one that is up to 0.1 eV per atom above the lowest.", "r²SCAN+rVV10 can give a metal moments that are too large, or that the real one lacks, and can choose the wrong order."], "caution": "The crystal's structure or ground state is in some doubt; see the notes after the results.", "structure": {"cell": {"a": 8.647, "c": 22.638}, "sites": [["K", "3a", 0, 0, 0], ["K", "9e", 0.5, 0, 0], ["Tl", "3b", 0, 0, 0.5], ["Ce", "9d", 0.5, 0, 0.5], ["Se", "6c", 0, 0, 0.2376], ["Se", "18h", 0.1627, 0.8373, 0.0959]], "relaxed_in": "r²SCAN+rVV10", "starting_structure": "a calculated one from the Alexandria database"}, "values": {"filled_shells": {"K 3p": {"electrons_per_atom": 6.0, "centre_eV": -13.9, "lower_mark_eV": -14.0, "upper_mark_eV": -13.6}, "Tl 6s": {"electrons_per_atom": 1.5, "centre_eV": -5.21, "lower_mark_eV": -7.2, "upper_mark_eV": -0.3}, "Tl 6p": {"electrons_per_atom": 1.3, "centre_eV": null, "lower_mark_eV": null, "upper_mark_eV": -2.0}, "Ce 5d": {"electrons_per_atom": 1.9, "centre_eV": null, "lower_mark_eV": null, "upper_mark_eV": -1.8}, "Ce 4f": {"electrons_per_atom": 1.1, "centre_eV": -0.47, "lower_mark_eV": -1.8, "upper_mark_eV": 0.0}, "Se 4p": {"electrons_per_atom": 4.8, "centre_eV": -2.17, "lower_mark_eV": -3.2, "upper_mark_eV": -1.3}}, "states_at_the_fermi_level_per_eV_per_atom": 1.01, "mean_states_per_eV_per_atom_in_ranges_from_the_fermi_level": {"−1.5 to 0 eV": 0.47, "−0.3 to 0 eV": 0.56, "0 to 0.3 eV": 0.42, "0 to 1.5 eV": 0.69}, "shares_at_the_fermi_level_percent": {"Ce 4f": 85, "Se 4p": 8, "Tl 6s": 5, "Ce 5d": 2, "the rest": 1}, "states_at_the_fermi_level_per_eV_per_atom_of_its_element": {"Tl 6s": 0.8, "Tl 6p": 0.014, "Ce 5d": 0.11, "Ce 4f": 4.58, "Se 4p": 0.15}}, "ground_state": {"method": "r²SCAN+rVV10", "program": "our DFT code", "energy_above_hull_meV_per_atom": 28, "magnetic_order": "ferromagnetic", "kind_of_order_is_decided_in_this_method": false}, "notes_on_the_results": {"notes": ["Part of Tl 6p lies far down, among the s bands, which pull its lower mark down to −12.2 eV, and can pull its centre too, which comes out at −4.62 eV, so neither is given as a value.", "Part of Ce 5d lies far down, among the s bands, which pull its lower mark down to −11.4 eV, and can pull its centre too, which comes out at −3.38 eV, so neither is given as a value.", "Within 1.5 eV of the Fermi level the density of states, per eV and atom and averaged over about 0.1 eV, is highest (4.71) at the upper end of that range. Unaveraged, it is under 0.002, as in a gap or a very light band, from about +0.28 to +0.78 eV.", "The remaining notes are on the crystal's structure and ground state.", "The magnetic order is undecided, since the lowest states are too close to rank with confidence.", "The magnetic order is in doubt, since the runs that ranked the orders may have filled the orbitals differently.", "The ground state's Fermi level lies about 0.3 eV below a gap of about 0.5 eV, with 2 holes between them for every 16 atoms."]}, "run_times": {"this_property": ["Our DFT code, r²SCAN+rVV10 single point with density of states (16 atoms, 5×5×5 k-mesh, 10×10×10 k-mesh for the density of states, spin-polarised): 3.9 min on 16 vCPUs (Intel Xeon)."]}}